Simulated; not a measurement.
{"formula": "YPtCuSn2", "space_group": "I-4m2", "property": "electric field gradients and quadrupole couplings", "method": {"name": "r²SCAN", "program": "dft", "known_error": "In our tests on 74 crystals, 83 quadrupole couplings of various elements lay typically 10% from the measured ones, and within 25% four times in five, though small ones can be far off."}, "notes": ["The gradients are for atoms at rest. Vzz is the tensor's principal value of largest size. A coupling is the size of eQVzz/h, for the isotope's tabulated quadrupole moment Q (Stone, IAEA, INDC(NDS)-0833, 2021).", "Spin–orbit coupling is left out, which can move the gradients at and beside Pt and Sn. In our tests it moved some heavy elements' by next to nothing, and Bi's in Bi₂Se₃ by over half.", "The remaining notes are on the crystal's structure and ground state.", "r²SCAN puts grey tin, the reference for Sn, about 0.1 eV per atom too far below white tin, the metal (against the real difference in Mehl et al., arXiv:2010.07168). So a metal's formation energy can be about 0.1 eV too high for each Sn atom, as our fit to measured intermetallics also finds, with a wide scatter. That changes its energy above the hull only where elemental Sn is a competing phase."], "caution": "Some of these results are doubtful; see the notes after them.", "structure": {"cell": {"a": 4.386, "c": 11.081}, "sites": [["Y", "2a", 0, 0, 0], ["Pt", "2c", 0, 0.5, 0.25], ["Cu", "2d", 0, 0.5, 0.75], ["Sn", "4e", 0, 0, 0.3759]], "relaxed_in": "r²SCAN", "starting_structure": "a guess, made by putting other elements into a known structure and scaling its cell"}, "values": {"sites": {"Y": {"Vzz_1e21_V_per_m2": 0.42, "asymmetry": 0.0}, "Pt": {"Vzz_1e21_V_per_m2": null}, "Cu": {"Vzz_1e21_V_per_m2": 0.27, "asymmetry": 0.0, "Vzz_axis": "along c", "isotope": "63Cu", "quadrupole_coupling_size_MHz": 1.43, "highest_NQR_line_MHz": 0.717}, "Sn": {"Vzz_1e21_V_per_m2": 7.46, "asymmetry": 0.62}}}, "ground_state": {"method": "r²SCAN", "program": "dft", "energy_above_hull_meV_per_atom": 176, "magnetic_order": "none"}, "notes_on_the_results": {"notes": ["In 10²¹ V/m², Vzz comes out as −1.97 (asymmetry 0.00) at Pt. That isn't given as a value, since it's what is left of large parts that cancel, on which our codes have disagreed.", "At Cu, a coarser mesh of k-points changes the gradient by 17%.", "By Löwdin's projections, Cu's d orbitals hold 9.77 electrons, and dxy + dx²−y² − (dxz + dyz)/2 − dz² is +0.01, with z along the axis of Vzz. These counts move charge from anions to cations, so they compare only between sites with like neighbours, and to about 0.03 electron. A positive imbalance makes Vzz more positive, but uneven p orbitals, which aren't counted, often outweigh it.", "At Y and Sn, a coarser mesh of k-points may change the gradient by up to a quarter, or by 0.04 × 10²¹ V/m² where it is small."]}, "run_times": {"this_property": ["r²SCAN single point with electric field gradients, 2 runs (5 atoms): 29 s (1,600 k-points) and 52 s (4,000 k-points) on 4 vCPUs (AMD EPYC).", "r²SCAN single point (5 atoms, 864 k-points): 15 s on 4 vCPUs (AMD EPYC).", "Together these used 6.4 vCPU-minutes."]}}